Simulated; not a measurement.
{"formula": "Ca3P14", "space_group": "P2_1/c", "property": "band gap under pressure", "method": {"name": "r²SCAN, from cells of slightly less and more volume with the shape and atoms relaxed, at 0 K", "program": "dft", "known_error": "In our tests of r²SCAN on nine mostly stiff crystals without moments, the gap's dE/d ln V was on average 1.0 eV from the measured one and its dE/dP 7 meV per GPa, though a soft crystal's error per GPa can be many times that."}, "notes": ["The remaining notes are on the crystal's structure and ground state.", "The gap in r²SCAN is typically 20 to 30% too narrow, by our tests."], "caution": "Some of these results are doubtful; see the notes after them.", "structure": {"cell": {"a": 6.24, "b": 12.8, "c": 11.751, "beta": 124.45}, "sites": [["Ca", "2a", 0, 0, 0], ["Ca", "4e", 0.3238, 0.1477, 0.4305], ["P", "4e", 0.0352, 0.6388, 0.8701], ["P", "4e", 0.1758, 0.5138, 0.1778], ["P", "4e", 0.2052, 0.2437, 0.1216], ["P", "4e", 0.2089, 0.078, 0.8466], ["P", "4e", 0.415, 0.6867, 0.7318], ["P", "4e", 0.4223, 0.6565, 0.5506], ["P", "4e", 0.4706, 0.5246, 0.808]], "relaxed_in": "r²SCAN", "starting_structure": "a guess, made by putting other elements into another crystal's structure, and relaxing or resizing it with learned potentials"}, "values": {"gap_slope_with_pressure_meV_per_GPa": -59.5, "gap_slope_with_log_volume_eV": 1.57, "least_direct_gap_slope_with_log_volume_eV": 3.27, "hydrostatic_bulk_modulus_GPa": 26.3}, "ground_state": {"method": "r²SCAN", "program": "dft", "energy_above_hull_meV_per_atom": 40, "band_gap_eV": 1.66, "magnetic_order": "none"}, "notes_on_the_results": {"notes": ["With 2% less and more volume (steps of 0.02 in ln V), and the shape and atoms relaxed, the pressure changes by +0.55 and −0.50 GPa, which is a bulk modulus of 26.3 GPa. Each 1% of volume changes a by 0.11%, b by 0.34% and c by 0.47%, and the angles too.", "The r²SCAN gap changes by −29 meV when squeezed and by +33 meV when stretched, so dE/d ln V is 1.57 eV and dE/dP is −59.5 meV per GPa.", "The least direct gap changes by −66 meV when squeezed and by +64 meV when stretched, so its dE/d ln V is 3.27 eV and its dE/dP is −124.0 meV per GPa.", "Its elastic constants didn't settle whether the structure is mechanically stable, and these results are for it with its symmetry kept.", "The remaining notes are on the crystal's structure and ground state.", "The crystal's relaxation moved far from the starting structure."]}, "run_times": {"this_property": ["r²SCAN relaxation in a fixed cell, 9 runs (34 atoms, 48 k-points): from 30 s (4 steps) to 62 s (6 steps) on 16 vCPUs (AMD EPYC), summing to 6.3 min.", "r²SCAN single point with band energies, 3 runs (34 atoms, 12 k-points, bands at 36 k-points): 17 to 20 s each on 16 vCPUs (AMD EPYC), summing to 56 s.", "Together these used 1.9 vCPU-hours."]}}